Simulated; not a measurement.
{"formula": "C10H14MgN4O8", "space_group": "P-1", "property": "refractive index and optical absorption", "method": {"name": "r²SCAN+rVV10 by independent particles, moved to HSE06's gap, without excitons, local fields, phonons or spin–orbit coupling", "program": "dft", "known_error": "In our tests on three crystals of molecules or rare-gas atoms the refractive index was 6 to 9% too high, partly because their relaxed cells are denser than the measured ones."}, "notes": ["Local fields, which are strong in a molecule or a molecular ion, would lower the index most along its bonds, and can halve the birefringence, though they hardly changed a carbonate's.", "The onsets rest on HSE06's gap, which is too narrow in such crystals, and leave out excitons, which lower a real edge and so take back much of that error, or reverse it. In our two tests, that gap lay 0.3 and 0.4 eV above the measured edge of absorption.", "Coordinates of k are in the reciprocal axes of the conventional cell.", "The remaining notes are on the crystal's structure and ground state.", "In a crystal of molecules, the gap in r²SCAN+rVV10 was typically 35 to 45% narrower than by G₀W₀ in our tests."], "structure": {"cell": {"a": 5.192, "b": 7.121, "c": 9.524, "alpha": 80.86, "beta": 90.61, "gamma": 73.73}, "sites": [["Mg", "1a", 0, 0, 0], ["C", "2i", 0.1103, 0.1699, 0.7231], ["C", "2i", 0.1605, 0.6906, 0.2543], ["C", "2i", 0.2868, 0.5185, 0.3494], ["C", "2i", 0.3601, 0.5237, 0.809], ["C", "2i", 0.4662, 0.5934, 0.6843], ["O", "2i", 0.1726, 0.1898, 0.086], ["O", "2i", 0.2091, 0.0265, 0.8216], ["O", "2i", 0.2172, 0.2102, 0.609], ["O", "2i", 0.2616, 0.0314, 0.3656], ["N", "2i", 0.2711, 0.7462, 0.135], ["N", "2i", 0.4893, 0.3576, 0.8963], ["H", "2i", 0.1668, 0.603, 0.843], ["H", "2i", 0.1929, 0.4743, 0.4451], ["H", "2i", 0.2334, 0.143, 0.1871], ["H", "2i", 0.2296, 0.0982, 0.448], ["H", "2i", 0.3114, 0.2381, 0.0348], ["H", "2i", 0.3554, 0.731, 0.6173], ["H", "2i", 0.4498, 0.9492, 0.3771]], "relaxed_in": "r²SCAN+rVV10", "starting_structure": "a measured one from the Crystallography Open Database"}, "values": {"refractive_index_at_long_wavelengths": 1.68, "electronic_permittivity": 2.82, "refractive_index_at_589_nm": 1.71, "refractive_index_at_589_nm_by_polarisation": {"at 39° from b": 1.47, "at 53° from b": 1.8, "at 36° from c": 1.83}, "birefringence_at_long_wavelengths": 0.335, "birefringence_at_589_nm": 0.362, "abbe_number": 32, "onset_of_direct_absorption_at_1_per_μm_eV": 4.82, "onset_above_band_gap_eV": 0.05, "onset_of_direct_absorption_at_10_per_μm_eV": 5.56, "direct_absorption_at_589_nm_per_μm": 0, "efficiency_of_an_ideal_solar_cell_0.5_μm_thick_by_direct_absorption_percent": 0.0}, "ground_state": {"method": "r²SCAN+rVV10", "program": "dft", "energy_above_hull_meV_per_atom": 213, "magnetic_order": "none"}, "notes_on_the_results": {"notes": ["Every transition is moved up by 1.28 eV, which makes the least direct gap 4.79 eV, as in HSE06. That is also its band gap, to within 0.02 eV.", "The transition across r²SCAN+rVV10's least direct gap, at a point near k = (−0.03, 0.34, 0.56), is forbidden or nearly so: its Kane energy 2|p|²/m is under 0.01 eV. The first transition at that point whose mean Kane energy is 1 eV or more lies 1.91 eV higher.", "Some polarisation reaches 1 per μm at 4.80 eV, and at 4.91 eV all of them do, a spread of 0.11 eV. The first polarisation lies at 31° from c and the last at 55° from a, 88° apart.", "Up to 12 eV, the mean ε₂, smoothed by 0.1 eV, has peaks of 3.9 at 6.3 eV, 5.5 at 6.8 eV and 1.7 at 8.8 eV.", "The remaining notes are on the crystal's structure and ground state.", "Its volume ends 7% smaller than in the measured structure from which it began. The calculation leaves out thermal and zero-point expansion."]}, "run_times": {"this_property": ["HSE06 single point with band energies, 2 runs (37 atoms, 18 k-points): 14 s (bands at 1 k-point) and 18 s (bands at 7 k-points) on 16 vCPUs (AMD EPYC).", "r²SCAN+rVV10 single point with independent-particle optics (37 atoms, 64 k-points, 151 bands, k·p interpolation between the k-points): 16 s on 16 vCPUs (AMD EPYC).", "r²SCAN+rVV10 single point with independent-particle optics (37 atoms, 64 k-points, 1 k-point for the optics, 55 empty bands): 13 s on 16 vCPUs (AMD EPYC).", "Together these used 16 vCPU-minutes."]}}